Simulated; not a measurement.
{"formula": "EuPtGe", "space_group": "P2_13", "property": "Bader charges", "method": {"name": "r²SCAN, with Bader's analysis of the density", "program": "our DFT code", "known_error": "In our tests on over 100 crystals, our DFT code's and VASP's mean charges of an element differed by 0.01 e in the median, and by about 0.3 e at most, in perchlorates, where our DFT code's match a calculation with all the electrons."}, "notes": ["A Bader charge is not an oxidation state: in a salt it's usually smaller, and in an alloy it also counts how the atoms share the space.", "Our own script averages the atoms' charges, and gives any maximum of the density on a bond between two like atoms of a non-metal or metalloid to those atoms.", "Electrons between the atoms, as in an electride, count as an atom's unless the density has a maximum there.", "The values leave out spin–orbit coupling.", "The remaining notes are on the crystal's structure and ground state.", "r²SCAN puts Eu's filled 4f levels too high, which narrows the gap of a compound of divalent Eu or closes it, and its volume can be 5% too small.", "r²SCAN can choose the wrong magnetic order in a metal."], "caution": "The crystal's structure or ground state is in some doubt; see the notes after the results.", "values": {"mean_charges_e": {"Eu": 1.39, "Pt": -1.36, "Ge": -0.03}, "mean_basin_volumes_Å3": {"Eu": 21.1, "Pt": 28.5, "Ge": 20.1}}, "structure": {"cell": {"a": 6.532}, "sites": [["Eu", "4a", 0.124, 0.124, 0.124], ["Pt", "4a", 0.8273, 0.8273, 0.8273], ["Ge", "4a", 0.4227, 0.4227, 0.4227]], "relaxed_in": "r²SCAN", "starting_structure": "a measured one from the Crystallography Open Database"}, "ground_state": {"method": "r²SCAN", "program": "our DFT code", "energy_above_hull_meV_per_atom": 0, "magnetic_order": "ferromagnetic", "kind_of_order_is_decided_in_this_method": false}, "repeats": [{"of": "Bader's analysis", "report": ["The program critic2 divided VASP's r²SCAN density of our DFT code's structure among the atoms by Bader's method.", "Bader charges, in e, as each element's mean: Eu +1.39, Pt −1.35 and Ge −0.03."]}], "notes_on_the_results": {"notes": ["The remaining notes are on the crystal's structure and ground state.", "The magnetic order is undecided, since the lowest states are too close to rank with confidence.", "Spin–orbit coupling takes the ground state's density of states at the Fermi level from 0.46 to 1.12 per eV per atom. So large a change may come from a sharp peak, and is then unreliable."]}, "run_times": {"this_property": ["Our DFT code, r²SCAN single point with Bader charges (12 atoms, 432 k-points, spin-polarised): 55 s on 16 vCPUs (AMD EPYC)."]}}